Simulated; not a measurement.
{"formula": "CuMgZnF6", "space_group": "P4_2nm", "property": "refractive index and optical absorption", "method": {"name": "r²SCAN by independent particles, moved to HSE06's gap, without excitons, local fields, phonons or spin–orbit coupling", "program": "dft", "known_error": "We have no test on magnets, and in our tests on 54 other crystals with direct gaps over 1.2 eV, it missed the refractive index measured below the gap by 3% on average."}, "notes": ["The onsets share the error of HSE06's gap. In our tests on 44 magnetic insulators of 3d metals, HSE06 missed the measured gap, mostly an edge of absorption, by 0.7 eV on average, and was usually too wide.", "The remaining notes are on the crystal's structure and ground state.", "r²SCAN can choose the wrong magnetic order, or give one to a crystal that really has none."], "caution": "Some of these results are doubtful; see the notes after them.", "structure": {"cell": {"a": 4.6, "c": 9.493}, "sites": [["Cu", "2a", 0, 0, 0], ["Mg", "2a", 0, 0, 0.3331], ["Zn", "2a", 0, 0, 0.669], ["F", "4c", 0.1977, 0.1977, 0.1724], ["F", "4c", 0.2041, 0.2041, 0.4975], ["F", "4c", 0.2021, 0.2021, 0.8322]], "relaxed_in": "r²SCAN", "starting_structure": "a calculated one from the Alexandria database"}, "values": {"refractive_index_at_long_wavelengths": 1.46, "electronic_permittivity": 2.13, "refractive_index_at_589_nm": 1.47, "birefringence_at_long_wavelengths": 0.003, "birefringence_at_589_nm": 0.002, "abbe_number": 84, "onset_of_direct_absorption_at_1_per_μm_eV": 4.49, "onset_above_band_gap_eV": 0.0, "onset_of_direct_absorption_at_10_per_μm_eV": 6.13, "direct_absorption_at_589_nm_per_μm": 0, "efficiency_of_an_ideal_solar_cell_0.5_μm_thick_by_direct_absorption_percent": 0.0}, "ground_state": {"method": "r²SCAN", "program": "dft", "energy_above_hull_meV_per_atom": 24, "magnetic_order": "antiferromagnetic"}, "notes_on_the_results": {"notes": ["Every transition is moved up by 3.37 eV, which makes the least direct gap 4.49 eV, as in HSE06. That is also its band gap.", "The transition across r²SCAN's least direct gap is forbidden or nearly so: its Kane energy 2|p|²/m is under 0.01 eV. No transition at that point up to 3.0 eV higher has a mean Kane energy of 1 eV.", "Some polarisation reaches 1 per μm at 4.49 eV, and each has done so by 5.21 eV. But they don't all reach it at once until 5.49 eV.", "Up to 11 eV, the mean ε₂, smoothed, has 5 peaks, of which the lowest in energy and the most prominent are 0.47 at 6.3 eV, 0.37 at 6.9 eV, 0.46 at 8.5 eV and 0.82 at 9.2 eV.", "The shift exceeds the gap that it corrects, so the strength of the absorption near the edge is uncertain. Where that absorption is strong, the index is uncertain too, even at long wavelengths. In a magnet one shift for all transitions is crude, and those within an ion's own shell, which colour many such crystals, are missing.", "The order of its spins splits polarisations that the given structure makes alike, so the spread of the onsets is unsure, and the birefringence may owe something to that order.", "The remaining notes are on the crystal's structure and ground state.", "Without a U, the gap in r²SCAN of a compound with moments on an open d shell can be several times too narrow."]}, "run_times": {"this_property": ["HSE06 single point with band energies (36 atoms, 45 k-points, bands at 9 k-points, spin-polarised): 2.9 min on 32 vCPUs (AMD EPYC).", "r²SCAN single point with independent-particle optics, 2 runs (36 atoms, 96 k-points, spin-polarised): 85 s (1 k-point for the optics, 45 empty bands) and 36 min (94 empty bands) on 16 vCPUs (AMD EPYC).", "Together these used 12 vCPU-hours."]}}